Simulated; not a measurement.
{"material": "amorphous Sb₄₂Te₅₈", "family": "infrared chalcogenide glasses", "design": {"base": "Te", "second": "Sb", "second_percent": 42, "third": null, "third_percent": 0, "fourth": null, "fourth_percent": 0}, "nominal_atomic_percent": {"Sb": 42.0, "Te": 58.0}, "method": "One cell of this glass, which learned potentials quenched from the melt and DFT then relaxed. One cell's values scatter about the glass's. The melts were cooled under a load, which was chosen to bring six trial glasses near their measured densities. So fast a quench leaves more disorder than a real glass has, and the composition may really crystallise or unmix. VASP then calculated the cells in r²SCAN+rVV10 at one k-point, without spin. A cell counts as relaxed if no force is over 0.15 eV/Å. A learned potential proposes how the ions follow a strain or a field, and directions in which it slides are pinned. That can leave one cell's modulus a fifth too high. The moduli are Voigt's averages, an upper bound. Neighbours are counted within 0.4 Å of the sum of their covalent radii but not across four-membered rings, and their means are over the atoms. The mean bond length averages each kind of bond's median. The formation energy is from the elements' crystals and molecules, whose runs had their own cutoff and k-meshes, with no correction. The electrons' responses are plain r²SCAN's. The spectrum is of independent electrons on a finer mesh, with the empty bands raised by HSE06's shift. Tauc's line is fitted where α is 100,000 to 400,000 per cm. The index is at 1550 nm, from that spectrum alone. The index leaves out the defects' absorption, below the Tauc gap or under 0.25 eV in r²SCAN. A nearly gapless cell's index can be a fifth from the others'.", "check_against_measurements": {"summary": "Against measurements on chalcogenide films and glasses, this method's mean error, and its root-mean-square error in a change, were: density 3% low and 4% (32 cases, and 1 with no value); Young's modulus 14% low and 20% (32 cases); index 7% high and 11% (18 cases); dielectric constant κ 4% high and 24% (8 cases, and 2 with no value); Tauc gap 22% low and 29% (27 cases). Over amorphous materials of all sorts, they were 1% high and 2% for 50 bond lengths, and 1% high and 13% for 53 coordination numbers. Between like materials the Tauc gap did no better than predicting no change. There were too few cases to judge dielectric constant κ. No formation energy or thermal conductivity was compared.", "properties": {"density": {"bar": "met", "least_change_taken_as_resolved": "10%"}, "Young's modulus": {"bar": "missed, with an error in a change of 20%, against a bar of 13% and 44% for predicting no change", "least_change_taken_as_resolved": "22%"}, "refractive index": {"bar": "missed, with an error in a change of 11%, against a bar of 3.5% and 22% for predicting no change", "least_change_taken_as_resolved": "13%"}, "mean bond length": {"bar": "missed, with an error in a change of 2.7% among films, against a bar of 2% and 22% for predicting no change", "least_change_taken_as_resolved": "4%"}, "mean coordination number": {"bar": "missed, with an error in a change of 13% (15% among films), against a bar of 10% and 69% for predicting no change", "least_change_taken_as_resolved": "17%"}}, "failed": {"Tauc gap, between like materials": "an error in a change of 29%, against a bar of 9% and 24% for predicting no change"}}, "atoms_in_the_cell": {"Sb": 42, "Te": 58}, "density_g_per_cm3": 5.788, "youngs_modulus_gpa": 18.711, "mean_coordination": 2.7, "mean_bond_length_angstrom": 2.882, "formation_energy_ev_per_atom": 0.011, "refractive_index": 4.915, "tauc_gap_ev": 0.692, "bulk_modulus_gpa": 16.164, "shear_modulus_gpa": 7.158, "hse06_gap_between_levels_at_gamma_ev": 0.925, "failures": ["It gave no response to a field. Its Born charges missed their sum rule by over 0.1 e an atom, as a stalled run's can, and it is left out."], "structure_from_the_learned_potential": {"cubic_cell_side_angstrom": 15.017, "positions_angstrom": {"Sb": [[2.279, 7.715, 8.028], [9.802, 4.606, 9.992], [14.426, 14.265, 11.283], [2.25, 11.301, 0.21], [8.049, 2.375, 1.284], [5.982, 11.095, 4.253], [5.788, 4.738, 8.658], [7.912, 5.53, 0.026], [1.131, 8.599, 4.252], [1.994, 1.92, 13.653], [11.202, 0.817, 2.97], [11.8, 3.172, 6.319], [10.456, 8.024, 11.34], [6.649, 13.269, 0.181], [5.113, 8.343, 13.64], [13.642, 6.068, 9.39], [12.563, 14.839, 9.072], [14.151, 7.407, 13.451], [13.849, 3.594, 0.286], [13.857, 10.577, 2.059], [4.036, 5.228, 11.13], [2.398, 6.405, 1.165], [10.455, 12.005, 11.982], [2.279, 1.956, 9.151], [10.11, 6.505, 7.272], [14.314, 4.395, 3.054], [10.082, 6.766, 3.481], [11.899, 12.352, 5.408], [4.365, 14.191, 11.356], [4.26, 1.761, 1.082], [14.615, 10.67, 7.371], [10.897, 0.934, 11.189], [8.882, 13.943, 8.421], [6.787, 2.258, 9.909], [7.503, 2.248, 5.433], [5.564, 13.985, 4.398], [3.608, 10.724, 9.94], [13.62, 1.85, 4.314], [9.345, 11.093, 8.124], [2.748, 1.287, 5.002], [8.479, 9.618, 1.115], [3.811, 5.636, 5.035]], "Te": [[4.922, 7.484, 7.123], [1.463, 11.361, 2.969], [14.511, 11.701, 14.516], [0.976, 5.0, 13.899], [12.164, 9.658, 12.872], [8.704, 11.361, 3.672], [2.077, 3.903, 2.908], [12.1, 12.743, 2.632], [14.474, 13.25, 6.244], [14.954, 1.995, 11.615], [7.406, 6.863, 2.468], [8.21, 7.985, 13.564], [7.308, 4.981, 5.939], [8.469, 10.189, 10.683], [2.216, 8.668, 14.216], [10.938, 5.292, 0.46], [9.348, 12.043, 14.736], [12.499, 5.555, 11.965], [12.512, 5.844, 5.764], [7.8, 6.573, 9.634], [5.542, 10.781, 1.198], [9.196, 2.369, 8.272], [0.53, 7.902, 10.994], [6.112, 13.728, 7.903], [5.014, 11.548, 12.271], [0.584, 15.013, 3.043], [4.735, 8.146, 10.757], [11.831, 8.325, 8.764], [4.554, 2.122, 7.322], [14.792, 7.435, 1.968], [13.38, 9.348, 5.148], [12.004, 12.0, 9.309], [1.11, 6.108, 5.952], [3.083, 13.595, 5.746], [14.797, 0.864, 0.511], [1.82, 4.832, 9.435], [3.95, 7.889, 3.318], [6.308, 1.591, 14.123], [0.601, 1.981, 6.661], [2.342, 10.275, 6.676], [13.099, 3.068, 8.858], [9.739, 3.176, 3.837], [4.095, 2.329, 11.549], [9.21, 8.589, 5.519], [2.289, 13.691, 9.498], [10.524, 14.862, 5.648], [12.169, 14.341, 13.18], [6.289, 10.978, 7.384], [8.193, 14.643, 2.261], [11.17, 8.486, 1.493], [8.591, 14.243, 11.268], [0.916, 10.726, 10.84], [4.175, 14.046, 1.887], [10.685, 2.476, 14.972], [4.939, 5.573, 14.378], [2.641, 14.202, 13.572], [5.64, 3.108, 3.161], [8.233, 3.442, 12.078]]}}, "structure_relaxed_by_dft": {"cubic_cell_side_angstrom": 15.312, "positions_angstrom": {"Sb": [[2.268, 8.056, 8.131], [9.978, 4.547, 10.26], [14.715, 14.798, 11.398], [2.369, 11.39, 0.109], [8.244, 1.923, 1.298], [6.153, 11.392, 4.448], [5.847, 4.862, 9.146], [8.16, 5.801, 15.126], [1.249, 8.842, 4.308], [1.837, 1.932, 13.978], [11.378, 0.639, 2.82], [11.847, 2.806, 6.843], [10.629, 8.335, 11.38], [7.004, 13.363, 0.052], [5.445, 8.569, 13.922], [14.102, 6.601, 9.781], [12.572, 0.189, 9.499], [14.053, 7.665, 13.823], [13.812, 3.884, 0.481], [14.166, 10.718, 2.042], [3.831, 5.436, 11.277], [2.458, 6.419, 1.209], [10.591, 12.346, 12.131], [2.314, 2.123, 9.131], [10.182, 6.587, 7.594], [14.527, 4.535, 3.215], [9.691, 6.564, 3.857], [12.028, 12.558, 5.328], [4.146, 14.527, 11.464], [4.363, 1.662, 1.089], [14.854, 10.991, 7.309], [11.21, 0.887, 12.032], [9.314, 14.324, 8.548], [6.717, 2.373, 10.463], [7.606, 2.576, 5.255], [5.677, 14.308, 4.412], [3.98, 10.813, 10.059], [13.694, 1.839, 4.162], [9.885, 11.496, 8.297], [2.83, 1.331, 5.211], [8.693, 9.765, 1.203], [3.877, 5.869, 5.165]], "Te": [[4.9, 7.626, 7.315], [1.522, 11.538, 2.858], [14.953, 11.527, 14.667], [0.644, 5.132, 14.429], [12.431, 9.915, 12.852], [8.881, 11.379, 3.817], [1.997, 4.038, 3.032], [12.371, 12.945, 2.536], [14.519, 13.62, 6.274], [14.914, 2.197, 12.181], [7.359, 7.125, 2.256], [8.65, 8.273, 13.869], [7.572, 5.346, 5.839], [8.689, 10.504, 10.71], [2.563, 8.716, 14.435], [11.75, 6.222, 0.35], [9.617, 12.152, 14.963], [12.683, 5.801, 12.129], [12.262, 5.502, 5.967], [7.91, 6.512, 10.19], [5.926, 10.939, 1.108], [9.253, 2.567, 8.336], [0.548, 8.071, 11.523], [6.512, 14.145, 7.956], [5.258, 12.096, 12.269], [0.42, 0.167, 3.16], [5.201, 8.412, 11.061], [12.085, 8.537, 8.822], [4.584, 2.239, 7.45], [15.292, 7.564, 2.024], [13.739, 9.497, 5.136], [12.295, 12.409, 9.56], [1.166, 6.378, 6.046], [3.144, 13.904, 5.767], [15.091, 1.031, 0.556], [1.736, 4.874, 9.417], [4.025, 8.057, 3.394], [6.362, 1.465, 14.457], [0.598, 1.878, 6.831], [2.317, 10.565, 6.723], [13.396, 3.123, 9.151], [9.97, 3.038, 3.756], [4.248, 2.693, 11.942], [9.407, 8.668, 5.727], [2.378, 13.448, 9.529], [10.275, 14.746, 5.759], [12.752, 14.173, 13.402], [6.476, 11.457, 7.356], [8.269, 14.534, 2.362], [11.51, 8.359, 2.115], [8.852, 14.652, 11.779], [1.257, 11.089, 10.868], [4.295, 14.247, 1.9], [10.883, 1.614, 0.154], [5.399, 5.733, 14.31], [2.299, 14.477, 13.594], [5.736, 3.233, 3.062], [8.584, 3.322, 12.432]]}}, "run_times": ["melt and quench on a learned NEP in LAMMPS, and an anneal on PET-MAD-S 1.6, 6 runs (100 atoms): 1,102 to 1,599 s each on 4 vCPUs (AMD EPYC).", "r²SCAN+rVV10 relaxation in VASP, 6 runs (100 atoms): 582 to 2,059 s each on 16 vCPUs (AMD EPYC, Intel Xeon).", "r²SCAN response to a field in VASP, with no result, 3 runs: 116 to 14,755 s each on 16 vCPUs (AMD EPYC).", "r²SCAN+rVV10 elastic constants in VASP, 6 runs (100 atoms): 936 to 1,760 s each on 16 vCPUs (AMD EPYC, Intel Xeon).", "HSE06 levels in VASP, 4 runs (100 atoms): 153 to 319 s each on 16 vCPUs (AMD EPYC).", "r²SCAN optical spectrum in VASP, 4 runs (100 atoms): 553 to 1,247 s each on 16 vCPUs (AMD EPYC).", "r²SCAN response to a field in VASP (100 atoms): 6,305 s on 16 vCPUs (AMD EPYC)."]}